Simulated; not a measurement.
{"formula": "NaIn2PaSe4", "space_group": "P2/m", "property": "relaxed structure and formation energy", "method": {"name": "r²SCAN+rVV10", "program": "dft", "known_error": "On compounds of Pa to Cm in our tests, with or without rVV10, it missed over 50 measured formation enthalpies by 0.07 to 0.08 eV per atom and 147 volumes by 2.2% on average. Its competing phases and elements may have used any of our builds. Put on one zero, their energies agreed within 0.13 meV per atom in nine of ten, but about one magnetic run in fifty ended in another state."}, "notes": ["A learned potential took the relaxation's first steps, and DFT finished it. No distortion of lower symmetry was looked for, except any that an order of spins or orbitals brings, so the crystal may be unstable against one.", "The values with spin–orbit coupling rest on a further run, with no atom moved. All the others leave it out. With Pa to Cm we haven't tested the coupling's effect on the formation energy against measurement, and it can differ much between functionals and between programs.", "The hull is built from a list of measured and predicted phases of these elements, in the same method. Most of those were relaxed by a learned potential and then loosely by DFT, which in a few left the potential's cell as it was.", "In our tests the cohesive energies of Th to Cm missed by up to 1 eV per atom.", "A label such as In1 counts that element's sites, in the structure's order.", "The formation energy is relative to bcc Na, fcc In, tetragonal Pa and trigonal Se.", "Our list of phases has no other structure of this formula, so none was compared.", "Few compounds of Pa have been made, so a missing competing phase is likelier than usual.", "Protactinium has no stable isotope, so this crystal is radioactive.", "Its two gaps alone don't show whether spin–orbit coupling has inverted the bands.", "With spin–orbit coupling a gap in r²SCAN+rVV10 is usually too narrow, unless the bands are inverted, so it needn't be nearer the real one than the gap without."], "caution": "Some of these results are doubtful; see the notes after them.", "structure": {"cell": {"a": 7.081, "b": 4.188, "c": 7.895, "beta": 106.9}, "sites": [["Na", "1a", 0, 0, 0], ["In", "1f", 0, 0.5, 0.5], ["In", "1g", 0.5, 0, 0.5], ["Pa", "1e", 0.5, 0.5, 0], ["Se", "2m", 0.2794, 0, 0.7886], ["Se", "2n", 0.2689, 0.5, 0.2181]], "relaxed_in": "r²SCAN+rVV10", "before_relaxation": {"source": "a calculated one from the Alexandria database", "space_group": "P2/m", "cell": {"a": 7.236, "b": 4.245, "c": 7.956, "beta": 106.94}, "sites": [["Na", "1a", 0, 0, 0], ["In", "1f", 0, 0.5, 0.5], ["In", "1g", 0.5, 0, 0.5], ["Pa", "1e", 0.5, 0.5, 0], ["Se", "2m", 0.2839, 0, 0.7913], ["Se", "2n", 0.272, 0.5, 0.2166]]}}, "values": {"formation_energy_eV_per_atom": -1.043, "energy_above_hull_meV_per_atom": 102, "cohesive_energy_eV_per_atom": 4.05, "band_gap_eV": 0.28, "gap_is_direct": false, "least_direct_gap_eV": 0.59, "density_g_per_cm3": 5.93, "volume_Å3_per_atom": 28.0, "magnetic_order": "none", "formation_energy_with_spin_orbit_eV_per_atom": -1.048, "band_gap_with_spin_orbit_eV": 0.13, "least_direct_gap_with_spin_orbit_eV": 0.44, "dimensions_of_bonding": 3, "is_polar": false, "nearest_neighbours_Å": {"Pa–Se": 2.7, "Na–Se": 2.94, "In–Se": 3.11}, "neighbours": {"Na": "6 Se (2 at 2.94 and 4 at 3.01 Å) [NaSe₆ octahedron, angles 85 to 95°]", "In1": "6 Se (4 at 3.30 and 2 at 3.32 Å) [InSe₆ octahedron, angles 79 to 101°]", "In2": "6 Se (2 at 3.11 and 4 at 3.15 Å) [InSe₆ octahedron, angles 76 to 104°]", "Pa": "6 Se (2 at 2.70 and 4 at 2.85 Å) [PaSe₆ octahedron, angles 85 to 95°]", "Se1": "2 Pa at 2.85 Å, 1 Na at 2.94 Å and 3 In (1 at 3.11 and 2 at 3.30 Å)", "Se2": "1 Pa at 2.70 Å, 2 Na at 3.01 Å and 3 In (2 at 3.15 and 1 at 3.32 Å)"}, "lowest_mixture_of_other_formulas": [{"formula": "InSe", "space_group": "R3m", "share_of_atoms": 0.375, "formation_energy_eV_per_atom": -0.654, "structure_is_from": "the Materials Project"}, {"formula": "Na2PaSe3", "space_group": "C2/m", "share_of_atoms": 0.375, "formation_energy_eV_per_atom": -1.581, "structure_is_from": "OQMD"}, {"formula": "PaSe2", "space_group": "Pnma", "share_of_atoms": 0.188, "formation_energy_eV_per_atom": -1.637, "structure_is_by_analogy": true}, {"formula": "In", "share_of_atoms": 0.062}], "energy_above_that_mixture_meV_per_atom": 102}, "notes_on_the_results": {"notes": ["With a gap as narrow as this crystal's, r²SCAN+rVV10 can put the wrong valley lowest, as it does in Ge.", "Through its 6 Se, Na shares edges with 2 Na, 6 In and 4 Pa, and corners with 6 In. Through its 6 Se, In1 shares edges with 4 Na, 6 In and 2 Pa, and corners with 6 Pa. Through its 6 Se, In2 shares edges with 2 Na, 6 In and 4 Pa, and corners with 6 Na. Through its 6 Se, Pa shares edges with 4 Na, 6 In and 2 Pa, and corners with 6 In.", "No lower state came from starting with parallel or opposed spins.", "The band gap is indirect, from the zone-boundary point k = (0, 0, 0.5) to a point near k = (0.5, 0.36, −0.5). The least direct gap lies at the zone-boundary point k = (0, 0, 0.5). Here k is in the reciprocal axes of the conventional cell.", "In r²SCAN+rVV10, a gap as narrow as this crystal's is often half the real one, or less."]}, "run_times": {"relaxation_and_ground_state": ["The learned potential PET-MAD, first guess at the structure, which DFT may not use (8 atoms): 17 s on 4 vCPUs (Intel Xeon).", "r²SCAN+rVV10 single point, 11 runs (8 atoms): from 8 s (60 k-points, light settings) to 19 s (54 k-points, spin-polarised, light settings) on 4 vCPUs (Intel Xeon), summing to 2.2 min.", "r²SCAN+rVV10 single point, 8 runs: from 5 s (16 atoms, 3×3×3 k-mesh, spin-polarised, light settings) to 13 s (16 atoms, 30 k-points, spin-polarised, light settings) on 16 vCPUs (Intel Xeon), summing to 83 s.", "r²SCAN+rVV10 relaxation, 2 runs (8 atoms): 9 s (80 k-points, 7 steps) and 9 s (168 k-points, 2 steps) on 16 vCPUs (Intel Xeon).", "r²SCAN+rVV10 single point with band energies (8 atoms, 100 k-points, bands at 188 k-points): 15 s on 16 vCPUs (Intel Xeon).", "r²SCAN+rVV10 single point with band energies (8 atoms, 100 k-points, bands at 42 k-points): 24 s on 4 vCPUs (Intel Xeon).", "r²SCAN+rVV10+SOC single point with band energies, 2 runs (8 atoms, 54 k-points): 12 s (bands at 13 k-points) and 16 s (with a search for the band edges over many further k-points) on 16 vCPUs (Intel Xeon).", "Together these used 50 vCPU-minutes."]}}